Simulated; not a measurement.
{"formula": "Mg2ZnF6", "space_group": "Pnnm", "property": "Seebeck coefficient against doping and temperature", "of": {"carriers": "holes"}, "method": {"name": "Boltzmann equation at a constant relaxation time, on r²SCAN's bands with spin–orbit coupling", "program": "The DFT code and BoltzTraP2 26.3.1", "known_error": "In our only tests with gaps over 1 eV in r²SCAN, on three oxides and TiCoSb, whose gaps reach 2.2 eV, it fell short of all 14 measured coefficients, typically by a third. Our checks add no k-points between the lines that a note describes, so a value can occasionally be off by several times what they show, above all where many bands cross near an edge, as in a supercell."}, "notes": ["Each mass is that of one parabolic band with as many holes and the same conductivity or Seebeck coefficient.", "While one sign of carrier conducts, the coefficient depends on how the relaxation time changes with energy, and not on its length. The second set of values has scattering in proportion to the density of states, which in doped crystals missed measurements by more, nearly always falling short, and sometimes had the wrong sign.", "Doping only moves the Fermi level in the static crystal's bands, which is crude at 10²¹ per cm³. Phonon drag and polarons are left out, and whether the crystal can be so doped or so heated isn't calculated.", "The remaining notes are on the crystal's structure and ground state.", "The gap of a halide in r²SCAN is typically 25 to 35% too narrow, by our tests."], "caution": "Some of these results are doubtful; see the notes after them.", "values": {"net_doping_per_cm3": [1e+18, 1e+19, 1e+20, 1e+21], "seebeck_coefficient_microvolt_per_K": {"300 K": [809, 610, 412, 213], "600 K": [839, 641, 442, 241], "900 K": [850, 651, 453, 251]}, "seebeck_coefficient_with_scattering_by_density_of_states_microvolt_per_K": {"300 K": [789, 591, 392, 194], "600 K": [829, 630, 432, 231], "900 K": [843, 645, 446, 245]}, "seebeck_coefficient_by_axis_microvolt_per_K": {"a": {"300 K": [805, 607, 408, 207], "600 K": [832, 634, 435, 234], "900 K": [844, 646, 447, 245]}, "b": {"300 K": [811, 613, 414, 216], "600 K": [840, 642, 443, 242], "900 K": [848, 650, 451, 249]}, "c": {"300 K": [791, 593, 395, 205], "600 K": [859, 660, 462, 265], "900 K": [908, 709, 511, 314]}}, "conductivity_over_relaxation_time_1e18_per_ohm_m_s": {"300 K": [0.0025, 0.025, 0.25, 2.3], "600 K": [0.0016, 0.016, 0.15, 1.5], "900 K": [0.0011, 0.011, 0.11, 1.0]}, "conductivity_over_relaxation_time_by_axis_1e18_per_ohm_m_s": {"a": {"300 K": [0.0019, 0.019, 0.19, 1.8], "600 K": [0.0011, 0.011, 0.11, 1.1], "900 K": [0.00076, 0.0076, 0.076, 0.72]}, "b": {"300 K": [0.0053, 0.053, 0.52, 5.0], "600 K": [0.0034, 0.034, 0.34, 3.2], "900 K": [0.0024, 0.024, 0.24, 2.2]}, "c": {"300 K": [0.00026, 0.0026, 0.026, 0.23], "600 K": [0.00016, 0.0016, 0.016, 0.16], "900 K": [0.00014, 0.0014, 0.014, 0.13]}}, "fermi_level_below_the_valence_band_top_eV": {"300 K": [-0.2, -0.14, -0.08, -0.01], "600 K": [-0.44, -0.32, -0.2, -0.07], "900 K": [-0.69, -0.51, -0.33, -0.14]}, "conductivity_mass_in_electron_masses": {"300 K": [11, 11, 11, 12], "600 K": [18, 18, 18, 19], "900 K": [26, 26, 26, 27]}, "seebeck_mass_in_electron_masses": {"300 K": [12, 11, 11, 11], "600 K": [7.3, 7.3, 7.2, 6.8], "900 K": [5.3, 5.3, 5.2, 4.9]}, "highest_power_factor_over_relaxation_time_1e10_W_per_m_K2_s": {"300 K": 11, "600 K": 8.5, "900 K": 6.5}, "doping_at_that_power_factor_per_cm3": {"300 K": 1e+21, "600 K": 1e+21, "900 K": 1e+21}, "seebeck_coefficient_at_that_power_factor_microvolt_per_K": {"300 K": 213, "600 K": 241, "900 K": 251}, "gap_of_these_bands_eV": 6.14}, "structure": {"cell": {"a": 4.604, "b": 5.205, "c": 8.642}, "sites": [["Mg", "4e", 0, 0, 0.1838], ["Zn", "2c", 0, 0.5, 0], ["F", "4g", 0.2016, 0.1639, 0], ["F", "8h", 0.2352, 0.6731, 0.1721]], "relaxed_in": "r²SCAN", "starting_structure": "a calculated one from the Alexandria database"}, "ground_state": {"method": "r²SCAN", "program": "dft", "energy_above_hull_meV_per_atom": 45, "magnetic_order": "none"}, "notes_on_the_results": {"notes": ["The holes are so heavy that they may hop rather than move in bands, which the calculation assumes.", "The bands have a gap of 6.14 eV, against a gap of 6.14 eV without spin–orbit coupling.", "Within 0.3 eV of their top, the valence bands have maxima at the zone-boundary point k = (0.5, 0, 0.5) (one valley, shared by 2 bands). Here k is in the reciprocal axes of the conventional cell. Valleys with a barrier of under 15 meV between them count as one. Where two bands cross, the interpolation can make the crossing look like a valley.", "The sums count the calculated bands' states within 1.2 eV of the band edges, with BoltzTraP2's limit on the Fermi function's argument (fd._FD_XMAX) set to 60. For the second set, our script finds the mean squared velocity at each energy in bins of 0.005 meV, on up to eight randomly shifted k-meshes.", "BoltzTraP2 interpolated the bands from 337 k-points that symmetry leaves distinct, and misses further points near the edges by about 1 meV. The crystal's lattice planes lie up to 8.6 Å apart, so each k-point near a band edge was put on a line of 12 across the zone, at right angles to those planes. As a check, the sums were repeated with lines of half as many, and with a Fourier series that is smoother from one line to the next, each time with other random shifts. That changes the given tables of Seebeck coefficients and conductivities by 4% or less, with a coefficient's size taken as at least 86 μV/K and at most 500.", "The values without an axis are for grains of all orientations side by side. It can conduct under 5% as well along c as it does at best, so the coefficient there is of little use.", "The highest power factor is sought among the dopings of 10¹⁷ to 10²¹ per cm³ that give the coefficient the carriers' own sign, and leave the Fermi level within 0.5 eV of the gap. At 300, 600 and 900 K it is still rising at one of those limits."]}, "run_times": {"this_property": ["r²SCAN+SOC single point with band energies, 3 runs (18 atoms, 48 k-points): from 17 s (bands at 29 k-points) to 28 s (bands at 42 k-points) on 16 vCPUs (Intel Xeon), summing to 71 s.", "r²SCAN+SOC single point with band energies (18 atoms, 48 k-points, bands at 230 k-points): 2.5 min on 16 vCPUs (Intel Xeon).", "BoltzTraP2, band interpolation and Boltzmann transport, 3 runs (18 atoms, 10 bands): from 13 s (225 irreducible k-points) to 18 s (337 irreducible k-points) on 4 vCPUs (AMD EPYC), summing to 48 s.", "BoltzTraP2, band interpolation and search for valleys (18 atoms, 10 bands, 113 irreducible k-points): 2 s on 4 vCPUs (Intel Xeon).", "Together these used 63 vCPU-minutes."]}}